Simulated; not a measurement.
{"material": "amorphous SiO₂/largely crystalline HfO₂ with an oxide layer of 75% Al and 25% Ti", "family": "dipole layers between amorphous silica and largely crystalline hafnia", "design": {"dopant": "Al", "codopant": "Ti", "share": 25}, "added_cations_1e14_per_cm2": {"Al": 5.44, "Ti": 1.81}, "method": "Learned potentials made this structure. NEP89 quenched the two films, and PET-MAD relaxed them, and then, with every mass set to 25 u, melted the middle of the stack at 5000 K, held it at 3200 K for 4.5 ps, cooled it to 1400 K in 9 ps and then to 100 K, and relaxed it. r²SCAN at 500 eV (PAW, Γ point, dipole correction) then relaxed it for up to 12 steps, towards 0.12 eV/Å. Atoms tagged 0 stayed where the potentials put them, and those tagged 2 moved as one body. The undoped stacks' and crystalline oxides' values were calculated beforehand in the DFT code, with the same PAW files. A threshold shift is the vacuum step of a blank, which is the same stack with a layer of HfO₂, less this stack's.", "check_against_measurements": "This method missed its check: for six elements, differences between mean shifts were 0.32 V off, where 0.25 was allowed and predicting no change gives 0.44. That supports a large change's direction, and not its size. The other quantities are unchecked. Measured with Al alone, in other stacks: +40 mV for each 10¹⁴/cm² (Suarez-Segovia et al., IEEE Electron Device Letters), and +0.12 V for 0.56 nm of its oxide (Zheng et al., IEEE Transactions on Electron Devices, 2022). Measured with Ti alone, in other stacks: about +0.25 V for 1 nm of its oxide (Maeng et al., Applied Physics Letters 96, 082905, 2010).", "limits": "There is no silicon channel, gate metal or fixed charge, and the layer was put at the interface by hand. The potentials have no explicit long-range electrostatics. PET-MAD's energies favour large dipoles more than r²SCAN's do, so it probably exaggerates differences between layers. The slab's free faces can set its gap. The melt's height is fixed by an assumed volume for each oxide, which the added thickness mostly repeats.", "note": "This is one small glass. Its step scatters from glass to glass by 0.6 to 1.2 V, depending on the layer, so only the mean of many is a prediction. A state's shares are as the DFT code divides it among the atoms, and another division would give other shares.", "zero_of_the_shifts": "The blank only adds HfO₂ to HfO₂, which should shift nothing, yet its vacuum step lies 0.26 ± 0.05 V from that of the stack with no layer, for an unknown cause. So the zero of these shifts is unsure by about that much, and those from the blank were mostly more negative than the measured ones.", "threshold_shift_of_all_cells_V": {"mean": 0.167, "standard_error": 0.069, "cells": 128, "mean_from_the_stack_with_no_layer": 0.431}, "r2SCAN": {"vacuum_step_hafnia_less_silica_eV": -3.006, "slab_gap_eV": 3.154, "highest_filled_state_shares": {"Si": 0.03, "O": 0.96, "Hf": 0.0, "Ti": 0.0, "Al": 0.01}, "lowest_empty_state_shares": {"Si": 0.0, "O": 0.43, "Hf": 0.57, "Ti": 0.0, "Al": 0.0}, "threshold_shift_V": 2.154, "largest_force_left_eV_per_angstrom": 0.077, "dopants": {"Al": {"effective_coordination_number": 4.03, "oxygen_bond_angstrom": 1.797, "share_of_its_oxygens_on_Si": 0.36, "share_of_its_oxygens_on_Hf": 0.59}, "Ti": {"effective_coordination_number": 4.33, "oxygen_bond_angstrom": 1.879, "share_of_its_oxygens_on_Si": 0.4, "share_of_its_oxygens_on_Hf": 0.5}}, "Si_O_Si_bridges": 41, "oxygens_on_one_Si": 14, "O_O_bonds": 0}, "structure_from_the_learned_potentials": {"cell_angstrom": [10.5, 10.5, 29.0], "elements": "Si O Si O O O O O O Si O O O O Si Si O Si O Si O O O O Si O Si Si O O Si O O Si Si Si O O O Si O Si O O O Si Si Si Si O O O O O O O O O O O Si Si O O Si O O Si O O O O O O O Hf Hf O O Hf O O O Hf O O Hf O Hf O O Hf O Hf O O Hf Hf O O Hf O O Hf O O O O Hf Hf Hf O O O O O Hf O Hf O O O O O O O O Hf Hf O O O Hf Hf Hf O O O O O O Hf Hf O O O Ti O O O Al O Ti O O O Al Al O Al O Al O O Al", "tags": "000101000011010100011110011110011111011001010010000110010001110111100011112121111121212121212111112212112121222211122122222112111221221212221222111111111111111111111", "positions_angstrom": [[9.522, 5.212, 6.688], [1.116, 10.161, 7.898], [8.882, 2.516, 6.681], [0.824, 1.349, 14.739], [2.77, 6.05, 5.855], [8.16, 3.35, 12.525], [8.828, 3.955, 5.904], [6.67, 3.954, 9.254], [2.35, 8.626, 5.973], [1.227, 9.735, 6.309], [9.996, 9.459, 14.806], [9.645, 7.254, 10.816], [7.623, 1.512, 6.414], [4.683, 8.184, 10.45], [9.323, 7.994, 6.628], [3.365, 4.43, 9.447], [2.025, 3.406, 5.593], [4.542, 7.228, 9.138], [2.175, 1.933, 7.644], [4.588, 8.228, 12.062], [8.506, 1.411, 10.668], [0.143, 1.361, 9.295], [2.39, 3.34, 13.063], [5.944, 7.46, 8.32], [6.15, 8.318, 6.94], [5.702, 9.3, 12.652], [9.331, 7.326, 12.395], [10.322, 8.231, 9.685], [2.498, 0.436, 10.079], [8.635, 5.38, 8.056], [1.447, 2.0, 6.186], [8.276, 8.499, 12.887], [6.146, 2.2, 11.19], [7.234, 1.386, 14.652], [9.133, 4.513, 11.968], [1.774, 4.428, 12.046], [1.71, 0.561, 5.466], [4.239, 3.103, 9.69], [2.264, 5.903, 12.38], [3.375, 7.465, 6.424], [9.518, 6.581, 5.845], [7.607, 1.983, 11.848], [7.717, 8.217, 6.52], [4.28, 5.746, 9.743], [3.365, 7.484, 8.049], [2.111, 4.739, 6.569], [0.713, 10.283, 14.123], [8.258, 4.146, 9.031], [6.875, 0.624, 7.58], [3.033, 4.495, 7.865], [9.944, 7.774, 8.134], [5.801, 2.094, 14.67], [0.169, 4.272, 12.333], [5.924, 9.937, 7.032], [8.842, 2.826, 8.279], [9.641, 9.624, 10.134], [4.935, 7.755, 5.968], [0.576, 4.932, 7.068], [10.242, 9.147, 5.939], [2.996, 8.652, 12.33], [9.242, 0.544, 9.526], [5.763, 2.668, 9.683], [5.98, 1.523, 8.572], [1.356, 8.371, 10.138], [6.955, 9.034, 13.664], [9.033, 4.435, 10.375], [0.192, 7.418, 13.368], [1.67, 0.915, 8.796], [10.326, 1.927, 6.309], [8.086, 10.448, 8.425], [2.106, 4.236, 10.446], [0.92, 10.235, 12.54], [4.923, 4.975, 15.216], [6.504, 7.818, 14.696], [1.389, 4.617, 23.53], [8.652, 4.267, 16.209], [8.394, 6.062, 22.0], [8.265, 2.377, 15.443], [8.969, 8.613, 19.431], [10.217, 10.386, 19.248], [8.593, 5.895, 12.612], [7.031, 4.784, 17.205], [6.637, 2.226, 21.524], [9.956, 4.158, 19.637], [1.382, 2.173, 23.467], [4.922, 7.619, 16.616], [3.138, 3.469, 23.106], [8.084, 3.283, 19.318], [6.639, 3.476, 23.11], [5.012, 5.984, 19.77], [4.892, 9.867, 23.526], [3.416, 2.748, 19.33], [10.136, 7.469, 21.509], [3.035, 9.923, 19.304], [6.71, 10.075, 18.095], [1.48, 3.589, 19.241], [4.794, 3.104, 16.061], [1.977, 0.571, 16.477], [6.642, 10.196, 21.713], [8.395, 9.874, 23.524], [6.591, 1.767, 19.144], [3.142, 4.94, 21.714], [1.418, 0.754, 19.984], [6.756, 8.624, 16.643], [10.138, 10.195, 21.703], [1.067, 8.822, 19.449], [3.137, 2.219, 21.518], [0.689, 5.974, 19.582], [4.892, 0.81, 22.004], [10.142, 8.723, 23.092], [1.39, 0.807, 21.992], [10.13, 2.223, 21.513], [4.788, 0.883, 19.926], [2.764, 9.338, 17.382], [8.615, 8.129, 16.635], [8.39, 2.181, 23.476], [4.892, 6.058, 22.003], [3.082, 1.173, 18.142], [3.143, 8.721, 23.096], [6.652, 7.474, 21.518], [3.145, 7.467, 21.514], [3.144, 10.192, 21.706], [4.886, 4.619, 23.534], [1.377, 4.124, 15.802], [4.637, 8.703, 19.414], [1.391, 7.426, 23.462], [5.386, 3.426, 19.552], [1.706, 4.963, 17.558], [6.718, 5.011, 19.154], [8.401, 7.43, 23.475], [6.641, 4.946, 21.721], [3.5, 3.912, 17.662], [8.39, 0.814, 21.998], [1.391, 6.053, 21.996], [6.935, 8.906, 19.68], [4.885, 2.176, 23.48], [10.012, 4.466, 17.676], [4.897, 7.427, 23.473], [8.391, 4.624, 23.531], [10.14, 4.94, 21.71], [8.295, 0.6, 19.891], [6.647, 8.724, 23.102], [10.137, 3.47, 23.102], [1.393, 9.867, 23.517], [5.91, 2.124, 17.368], [2.962, 7.19, 14.828], [4.826, 6.673, 14.791], [8.515, 5.766, 19.925], [7.053, 10.171, 14.985], [3.128, 2.08, 15.582], [4.594, 7.156, 18.451], [7.634, 0.974, 13.108], [9.879, 7.616, 15.457], [2.963, 6.621, 17.769], [6.633, 7.386, 18.433], [0.254, 0.5, 17.505], [10.367, 7.524, 19.694], [2.03, 7.324, 13.259], [0.808, 7.198, 16.489], [1.9, 9.678, 11.183], [1.992, 9.654, 15.015], [2.489, 7.832, 16.459], [4.82, 6.888, 12.942], [9.127, 5.875, 15.263], [1.818, 2.882, 14.616]]}, "structure_after_r2SCAN": {"cell_angstrom": [10.5, 10.5, 29.0], "elements": "Si O Si O O O O O O Si O O O O Si Si O Si O Si O O O O Si O Si Si O O Si O O Si Si Si O O O Si O Si O O O Si Si Si Si O O O O O O O O O O O Si Si O O Si O O Si O O O O O O O Hf Hf O O Hf O O O Hf O O Hf O Hf O O Hf O Hf O O Hf Hf O O Hf O O Hf O O O O Hf Hf Hf O O O O O Hf O Hf O O O O O O O O Hf Hf O O O Hf Hf Hf O O O O O O Hf Hf O O O Ti O O O Al O Ti O O O Al Al O Al O Al O O Al", "tags": "000101000011010100011110011110011111011001010010000110010001110111100011112121111121212121212111112212112121222211122122222112111221221212221222111111111111111111111", "positions_angstrom": [[9.522, 5.212, 6.688], [1.116, 10.161, 7.898], [8.882, 2.516, 6.681], [0.754, 1.202, 14.617], [2.77, 6.05, 5.855], [8.156, 3.269, 12.545], [8.828, 3.955, 5.904], [6.67, 3.954, 9.254], [2.35, 8.626, 5.973], [1.227, 9.735, 6.309], [9.86, 9.324, 14.711], [9.613, 7.197, 10.734], [7.623, 1.512, 6.414], [4.646, 8.23, 10.407], [9.323, 7.994, 6.628], [3.355, 4.435, 9.439], [2.025, 3.406, 5.593], [4.542, 7.228, 9.138], [2.175, 1.933, 7.644], [4.538, 8.209, 12.008], [8.515, 1.402, 10.636], [0.147, 1.358, 9.298], [2.371, 3.212, 12.933], [5.944, 7.46, 8.32], [6.15, 8.318, 6.94], [5.641, 9.27, 12.615], [9.287, 7.254, 12.298], [10.321, 8.208, 9.663], [2.494, 0.408, 10.074], [8.635, 5.38, 8.056], [1.447, 2.0, 6.186], [8.225, 8.428, 12.754], [6.141, 2.173, 11.176], [7.215, 1.23, 14.557], [9.112, 4.437, 11.964], [1.741, 4.36, 11.99], [1.71, 0.561, 5.466], [4.235, 3.115, 9.702], [2.236, 5.82, 12.365], [3.375, 7.465, 6.424], [9.518, 6.581, 5.845], [7.599, 1.923, 11.815], [7.717, 8.217, 6.52], [4.261, 5.757, 9.764], [3.365, 7.484, 8.049], [2.111, 4.739, 6.569], [0.577, 10.136, 14.011], [8.258, 4.146, 9.031], [6.875, 0.624, 7.58], [3.033, 4.495, 7.865], [9.944, 7.774, 8.134], [5.796, 1.966, 14.497], [0.145, 4.208, 12.356], [5.924, 9.937, 7.032], [8.842, 2.826, 8.279], [9.663, 9.608, 10.121], [4.935, 7.755, 5.968], [0.576, 4.932, 7.068], [10.242, 9.147, 5.939], [2.954, 8.61, 12.297], [9.252, 0.525, 9.507], [5.758, 2.672, 9.676], [5.98, 1.523, 8.572], [1.354, 8.301, 10.123], [6.922, 8.942, 13.558], [9.047, 4.364, 10.377], [0.141, 7.331, 13.282], [1.67, 0.915, 8.796], [10.326, 1.927, 6.309], [8.086, 10.448, 8.425], [2.055, 4.225, 10.388], [0.8, 10.115, 12.439], [4.893, 4.825, 15.028], [6.49, 7.688, 14.55], [1.352, 4.408, 23.323], [8.643, 4.094, 16.043], [8.357, 5.853, 21.793], [8.249, 2.177, 15.379], [8.922, 8.414, 19.266], [10.173, 10.182, 19.053], [8.541, 5.835, 12.536], [7.019, 4.614, 17.023], [6.6, 2.017, 21.317], [9.919, 3.942, 19.449], [1.346, 1.965, 23.26], [4.932, 7.404, 16.47], [3.101, 3.26, 22.899], [8.051, 3.086, 19.115], [6.602, 3.267, 22.903], [4.964, 5.782, 19.583], [4.855, 9.659, 23.319], [3.389, 2.573, 19.125], [10.099, 7.26, 21.302], [2.996, 9.731, 19.098], [6.657, 9.894, 17.935], [1.448, 3.399, 19.071], [4.744, 2.957, 15.85], [1.942, 0.411, 16.298], [6.605, 9.987, 21.506], [8.358, 9.665, 23.317], [6.556, 1.575, 18.925], [3.105, 4.731, 21.507], [1.375, 0.542, 19.789], [6.726, 8.439, 16.485], [10.102, 9.986, 21.496], [1.025, 8.618, 19.234], [3.1, 2.01, 21.311], [0.658, 5.78, 19.403], [4.855, 0.602, 21.797], [10.105, 8.514, 22.885], [1.353, 0.599, 21.784], [10.094, 2.014, 21.306], [4.767, 0.682, 19.728], [2.751, 9.173, 17.185], [8.572, 7.91, 16.53], [8.353, 1.972, 23.269], [4.855, 5.85, 21.796], [3.035, 0.994, 17.966], [3.107, 8.512, 22.889], [6.615, 7.265, 21.311], [3.109, 7.259, 21.307], [3.107, 9.983, 21.499], [4.849, 4.411, 23.327], [1.329, 3.954, 15.647], [4.591, 8.507, 19.241], [1.355, 7.217, 23.255], [5.36, 3.233, 19.368], [1.67, 4.792, 17.395], [6.688, 4.826, 18.963], [8.365, 7.221, 23.268], [6.604, 4.738, 21.514], [3.461, 3.738, 17.481], [8.353, 0.606, 21.791], [1.354, 5.845, 21.789], [6.882, 8.718, 19.506], [4.848, 1.968, 23.273], [9.988, 4.282, 17.508], [4.86, 7.218, 23.266], [8.354, 4.416, 23.324], [10.104, 4.732, 21.503], [8.273, 0.414, 19.697], [6.61, 8.515, 22.895], [10.101, 3.261, 22.895], [1.356, 9.659, 23.31], [5.828, 1.961, 17.178], [2.942, 7.073, 14.723], [4.794, 6.539, 14.644], [8.491, 5.565, 19.73], [7.011, 10.038, 14.9], [3.087, 1.912, 15.396], [4.564, 6.965, 18.275], [7.646, 0.844, 13.022], [9.833, 7.454, 15.33], [2.93, 6.452, 17.61], [6.602, 7.188, 18.29], [0.226, 0.317, 17.332], [10.321, 7.324, 19.483], [1.985, 7.269, 13.178], [0.751, 7.015, 16.377], [1.872, 9.635, 11.127], [1.856, 9.464, 14.864], [2.414, 7.66, 16.328], [4.787, 6.827, 12.81], [9.118, 5.705, 15.116], [1.76, 2.722, 14.456]]}, "run_times": ["melt and quench of 2 cells with the learned potential PET-MAD, 64 runs (165 atoms): 2,324 to 6,083 s each on 4 vCPUs (AMD EPYC, Intel Xeon).", "r²SCAN relaxation, 128 runs (165 atoms): 109 to 715 s each on 16 vCPUs (AMD EPYC, Intel Xeon).", "HSE06 single point, 4 runs (165 atoms): 461 to 932 s each on 16 vCPUs (AMD EPYC, Intel Xeon)."]}